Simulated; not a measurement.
{"material": "amorphous Hf₀.₉La₀.₁O₁.₉₅ on GaN", "family": "amorphous insulators on GaN and silicon carbide", "design": {"channel": "GaN", "host": "Hf", "guest": "La", "share": 0.1, "nitrogen": 0}, "what": "one cell of amorphous Hf₀.₉La₀.₁O₁.₉₅", "formula": "Hf32La4O70", "method": "Quenched from the melt with the learned potential PET-MAD, which also gave the vibrations, and relaxed with its cell in r²SCAN (our DFT code). The gap with vibrations is from one snapshot, so its difference from the gap at rest is noisy. A gap is at Γ. It passes over one filled level for every 20 anions, and up to as many empty ones that are spread over fewer than ten atoms. The optical permittivity is from r²SCAN in VASP.", "check_against_measurements": {"summary": "Barriers for holes were compared with 18 photoemission values from three groups, mostly of simple oxides on GaN. A change of insulator within one group's values was 0.63 eV off, against 1.03 eV for predicting no change, but among the metal oxides alone it was hardly better than predicting no change. Barriers for electrons failed the same check (1.6 eV off, no better than no change), and oxynitrides, the interface's own dipole and the other properties are unchecked.", "properties": {"barrier for holes": {"bar": "missed, with an error in a change of 0.63 eV, where 0.5 was allowed and predicting no change gives 1.03", "least_change_taken_as_resolved": "0.65 eV"}}, "failed": {"barrier for electrons": "an error in a change of 1.63 eV, against a bar of 0.50 and 1.60 for predicting no change"}}, "known_limit": "Against 12 measured cases on GaN and SiC, ten of this method's conduction edges were within about 0.8 eV, as often high as low. MgO's was about 3 eV too low, and that of an oxide of Al and Ti 1.5 eV too high. So a change in the barrier for electrons between insulators was no better than predicting none.", "caveats": ["By our own rule, a cell is partly crystallised if its cations' strongest Bragg peak is over half a perfect crystal's. Glassy ones have 0.15 to 0.4 of it, and some lie between.", "The hybrid's gaps of these glasses can miss those of real films by about 2 eV either way. Silica's is 9.9 eV against a measured 8.9 (Afanas'ev and Stesmans, 2000), and MgO's barriers on GaN are 2.3 eV for holes and 0.1 for electrons, against a measured 1.2 and 2.8 (Supardan and colleagues, 2019)."], "quench_ps": 13.8, "partly_crystallised": false, "density_g_cm3": 8.533, "optical_permittivity_zz": 4.015, "gap_ev": {"r2scan": 4.637, "hse06": 5.703, "dielectric_dependent_pbe0": 6.445, "dielectric_dependent_pbe0_with_vibrations": 6.092}, "cations": {"Hf": {"anions_around": 6.344, "median_bond_angstrom": 2.101}, "La": {"anions_around": 7.75, "median_bond_angstrom": 2.532}}, "largest_force_left_ev_angstrom": 0.021, "structure_from_learned_potential": {"lattice_angstrom": [[11.28, 0.0, 0.0], [0.0, 11.28, 0.0], [0.0, 0.0, 11.28]], "sites_fractional": [["Hf", 0.772, 0.0743, 0.9104], ["O", 0.1699, 0.8701, 0.8803], ["O", 0.5668, 0.1141, 0.4966], ["Hf", 0.091, 0.432, 0.129], ["O", 0.3515, 0.1642, 0.5898], ["O", 0.5992, 0.8579, 0.6294], ["O", 0.1169, 0.4267, 0.3964], ["La", 0.6197, 0.6356, 0.554], ["O", 0.6105, 0.2971, 0.6744], ["O", 0.8079, 0.4893, 0.4995], ["O", 0.486, 0.8224, 0.1729], ["O", 0.0767, 0.2854, 0.789], ["O", 0.6187, 0.1787, 0.9031], ["O", 0.0434, 0.0824, 0.1016], ["Hf", 0.7813, 0.348, 0.616], ["Hf", 0.0877, 0.8802, 0.7091], ["La", 0.727, 0.8994, 0.1927], ["O", 0.6779, 0.7238, 0.7961], ["Hf", 0.1217, 0.4578, 0.8377], ["Hf", 0.2511, 0.0678, 0.4759], ["O", 0.7073, 0.2776, 0.2301], ["Hf", 0.4895, 0.2812, 0.5294], ["Hf", 0.8348, 0.3956, 0.9026], ["O", 0.191, 0.9256, 0.5579], ["O", 0.1237, 0.1839, 0.5741], ["O", 0.2403, 0.6119, 0.8293], ["O", 0.3968, 0.6083, 0.0398], ["Hf", 0.24, 0.2208, 0.731], ["O", 0.8394, 0.0538, 0.2934], ["O", 0.2456, 0.4034, 0.7145], ["O", 0.3194, 0.0853, 0.3045], ["O", 0.1148, 0.1272, 0.3619], ["Hf", 0.2944, 0.7342, 0.9479], ["Hf", 0.1221, 0.0361, 0.9416], ["O", 0.0356, 0.6027, 0.0896], ["La", 0.5911, 0.6275, 0.9546], ["O", 0.4407, 0.4913, 0.2427], ["O", 0.8364, 0.26, 0.7818], ["O", 0.7267, 0.998, 0.7538], ["Hf", 0.5147, 0.6663, 0.2658], ["Hf", 0.7402, 0.1335, 0.4253], ["O", 0.2511, 0.3179, 0.176], ["Hf", 0.7496, 0.4256, 0.342], ["Hf", 0.3616, 0.4414, 0.0949], ["Hf", 0.4084, 0.1324, 0.9503], ["La", 0.0247, 0.5742, 0.5338], ["O", 0.3996, 0.7104, 0.6218], ["Hf", 0.5772, 0.8891, 0.8131], ["O", 0.665, 0.311, 0.4609], ["O", 0.8199, 0.712, 0.6007], ["Hf", 0.1849, 0.1548, 0.1977], ["Hf", 0.8032, 0.8943, 0.6316], ["Hf", 0.038, 0.2782, 0.4369], ["O", 0.1278, 0.7296, 0.6285], ["Hf", 0.8573, 0.6281, 0.1244], ["O", 0.2884, 0.0421, 0.0788], ["O", 0.1373, 0.0596, 0.755], ["O", 0.1289, 0.7219, 0.3844], ["O", 0.225, 0.7898, 0.1058], ["O", 0.9501, 0.0656, 0.8742], ["O", 0.5101, 0.1066, 0.102], ["O", 0.2076, 0.5458, 0.2179], ["O", 0.875, 0.4872, 0.2252], ["O", 0.482, 0.5077, 0.8134], ["O", 0.9297, 0.7712, 0.1981], ["O", 0.6312, 0.5518, 0.3529], ["O", 0.8219, 0.2565, 0.0195], ["O", 0.7448, 0.9565, 0.4774], ["O", 0.4734, 0.4668, 0.5745], ["Hf", 0.8837, 0.1825, 0.1838], ["O", 0.7495, 0.0797, 0.0927], ["O", 0.4664, 0.3167, 0.0216], ["O", 0.2345, 0.1729, 0.9154], ["O", 0.5929, 0.7729, 0.3924], ["O", 0.9579, 0.983, 0.6286], ["O", 0.8748, 0.2673, 0.3638], ["O", 0.2445, 0.5625, 0.5317], ["O", 0.453, 0.776, 0.887], ["O", 0.683, 0.6777, 0.1463], ["O", 0.9655, 0.3475, 0.587], ["O", 0.5832, 0.0043, 0.3002], ["O", 0.377, 0.914, 0.4419], ["O", 0.8294, 0.1682, 0.5736], ["O", 0.2119, 0.4426, 0.9933], ["Hf", 0.5511, 0.3459, 0.828], ["Hf", 0.6352, 0.2434, 0.0745], ["O", 0.9909, 0.5474, 0.7558], ["O", 0.4066, 0.2503, 0.8044], ["O", 0.0353, 0.2806, 0.2067], ["O", 0.3663, 0.3295, 0.4142], ["Hf", 0.2977, 0.4866, 0.3747], ["O", 0.4471, 0.0054, 0.8443], ["Hf", 0.1131, 0.7127, 0.209], ["Hf", 0.4309, 0.9861, 0.2054], ["Hf", 0.5525, 0.9324, 0.4727], ["Hf", 0.3551, 0.5503, 0.6838], ["O", 0.757, 0.4792, 0.7475], ["O", 0.683, 0.9166, 0.958], ["O", 0.9299, 0.8117, 0.7779], ["O", 0.8226, 0.59, 0.9507], ["Hf", 0.9749, 0.1603, 0.7001], ["O", 0.3714, 0.6649, 0.3723], ["O", 0.9956, 0.4112, 0.9725], ["Hf", 0.2692, 0.7592, 0.5035], ["Hf", 0.8461, 0.6574, 0.7779], ["O", 0.6629, 0.4063, 0.9699]]}, "structure_after_r2scan": {"lattice_angstrom": [[11.112, 0.155, 0.121], [0.155, 11.192, -0.088], [0.121, -0.088, 11.564]], "sites_fractional": [["Hf", 0.7685, 0.0643, 0.9076], ["O", 0.1658, 0.8699, 0.884], ["O", 0.5747, 0.1151, 0.4921], ["Hf", 0.0858, 0.4339, 0.128], ["O", 0.3531, 0.1669, 0.5861], ["O", 0.6008, 0.8596, 0.6236], ["O", 0.1156, 0.4199, 0.4016], ["La", 0.6196, 0.6365, 0.5504], ["O", 0.613, 0.2925, 0.6722], ["O", 0.806, 0.4897, 0.496], ["O", 0.4857, 0.8196, 0.1739], ["O", 0.075, 0.2863, 0.7924], ["O", 0.6195, 0.1773, 0.9036], ["O", 0.044, 0.0749, 0.1045], ["Hf", 0.7814, 0.3524, 0.6146], ["Hf", 0.0866, 0.8809, 0.7155], ["La", 0.7268, 0.8972, 0.1896], ["O", 0.667, 0.7188, 0.7908], ["Hf", 0.1231, 0.46, 0.8435], ["Hf", 0.2508, 0.0659, 0.4784], ["O", 0.7088, 0.2858, 0.2221], ["Hf", 0.494, 0.2822, 0.5294], ["Hf", 0.837, 0.3918, 0.8977], ["O", 0.1853, 0.9277, 0.561], ["O", 0.123, 0.1822, 0.5798], ["O", 0.236, 0.6121, 0.8337], ["O", 0.3886, 0.6068, 0.0369], ["Hf", 0.2434, 0.2187, 0.7336], ["O", 0.8376, 0.0534, 0.2867], ["O", 0.246, 0.4028, 0.7164], ["O", 0.3166, 0.074, 0.3052], ["O", 0.1153, 0.1336, 0.3654], ["Hf", 0.2864, 0.7342, 0.9525], ["Hf", 0.1225, 0.0385, 0.9435], ["O", 0.0391, 0.61, 0.0857], ["La", 0.5854, 0.6298, 0.9558], ["O", 0.4393, 0.4957, 0.2379], ["O", 0.8325, 0.2565, 0.7776], ["O", 0.7221, 0.9946, 0.7523], ["Hf", 0.5176, 0.6655, 0.2682], ["Hf", 0.7515, 0.1319, 0.4264], ["O", 0.254, 0.3169, 0.181], ["Hf", 0.7554, 0.4233, 0.3394], ["Hf", 0.3586, 0.4419, 0.0971], ["Hf", 0.41, 0.1364, 0.9513], ["La", 0.0238, 0.5737, 0.5417], ["O", 0.3986, 0.7101, 0.6245], ["Hf", 0.5717, 0.8858, 0.807], ["O", 0.671, 0.3104, 0.4593], ["O", 0.8251, 0.7087, 0.6037], ["Hf", 0.184, 0.155, 0.2006], ["Hf", 0.8029, 0.8916, 0.6292], ["Hf", 0.0323, 0.2773, 0.4505], ["O", 0.1299, 0.7298, 0.6329], ["Hf", 0.8573, 0.6243, 0.119], ["O", 0.2911, 0.0469, 0.0785], ["O", 0.142, 0.0584, 0.7576], ["O", 0.1293, 0.723, 0.3862], ["O", 0.2166, 0.7942, 0.1112], ["O", 0.9511, 0.0629, 0.8753], ["O", 0.514, 0.1086, 0.0991], ["O", 0.1994, 0.5455, 0.2211], ["O", 0.8827, 0.4865, 0.2207], ["O", 0.4793, 0.5072, 0.8135], ["O", 0.9179, 0.7696, 0.1998], ["O", 0.6302, 0.5479, 0.353], ["O", 0.8236, 0.2563, 0.0154], ["O", 0.7544, 0.9565, 0.4776], ["O", 0.4822, 0.4675, 0.5824], ["Hf", 0.8844, 0.1795, 0.1763], ["O", 0.7542, 0.076, 0.0863], ["O", 0.4665, 0.3187, 0.0187], ["O", 0.2337, 0.1742, 0.9154], ["O", 0.5988, 0.7739, 0.3884], ["O", 0.956, 0.9827, 0.6369], ["O", 0.8804, 0.2668, 0.3564], ["O", 0.2472, 0.5593, 0.5325], ["O", 0.4439, 0.7807, 0.891], ["O", 0.6795, 0.6697, 0.1462], ["O", 0.9677, 0.3627, 0.5948], ["O", 0.5794, 0.0017, 0.2986], ["O", 0.3786, 0.9143, 0.456], ["O", 0.8514, 0.1759, 0.5625], ["O", 0.2106, 0.4378, 0.9962], ["Hf", 0.5534, 0.3452, 0.8252], ["Hf", 0.6372, 0.2466, 0.0713], ["O", 0.9915, 0.5478, 0.7614], ["O", 0.4079, 0.251, 0.8063], ["O", 0.0341, 0.2779, 0.1893], ["O", 0.3786, 0.3374, 0.4131], ["Hf", 0.2945, 0.4883, 0.373], ["O", 0.4428, 0.0091, 0.8411], ["Hf", 0.1071, 0.7157, 0.2138], ["Hf", 0.4328, 0.9885, 0.1979], ["Hf", 0.5559, 0.9337, 0.4686], ["Hf", 0.3543, 0.5503, 0.6857], ["O", 0.7584, 0.4794, 0.7461], ["O", 0.6765, 0.9113, 0.9506], ["O", 0.9255, 0.8122, 0.7793], ["O", 0.8181, 0.5951, 0.9484], ["Hf", 0.9777, 0.1586, 0.7046], ["O", 0.3736, 0.6639, 0.3781], ["O", 0.9909, 0.4181, 0.9747], ["Hf", 0.2685, 0.7597, 0.5068], ["Hf", 0.8425, 0.6582, 0.7807], ["O", 0.6628, 0.4079, 0.9635]]}, "run_times": ["r²SCAN and HSE06 on the channel's crystal in our DFT code (4 atoms): 11 s on 16 vCPUs (Intel Xeon).", "melt, quench and vibrations of the glass with PET-MAD, 6 runs (106 atoms): 1,339 to 1,938 s each on 4 vCPUs (AMD EPYC).", "r²SCAN relaxation of the glass in our DFT code, 6 runs (106 atoms): 173 to 441 s each on 16 vCPUs (AMD EPYC, Intel Xeon).", "levels of the glass in our DFT code, once with HSE06 and twice with dielectric-dependent PBE0, 6 runs (106 atoms): 516 to 2,639 s each on 16 vCPUs (AMD EPYC, Intel Xeon).", "melt and quench of the insulator on the channel with PET-MAD, 10 runs (283 atoms): 720 to 1,614 s each on 16 vCPUs (AMD EPYC, Intel Xeon).", "r²SCAN relaxation of the stack in our DFT code, 10 runs (373 atoms): 406 to 977 s each on 16 vCPUs (AMD EPYC, Intel Xeon)."]}